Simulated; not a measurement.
{"formula": "TlScGa2Br6", "space_group": "R3", "property": "Bader charges", "method": {"name": "r²SCAN+rVV10, with Bader's analysis of the density", "program": "our DFT code", "known_error": "In our tests on over 100 crystals, our DFT code's and VASP's mean charges of an element differed by 0.01 e in the median, and by about 0.3 e at most, in perchlorates, where our DFT code's match a calculation with all the electrons."}, "notes": ["A Bader charge is not an oxidation state: in a salt it's usually smaller, and in an alloy it also counts how the atoms share the space.", "Our own script averages the atoms' charges, and gives any maximum of the density on a bond between two like atoms of a non-metal or metalloid to those atoms.", "The values leave out spin–orbit coupling.", "The remaining notes are on the crystal's structure and ground state.", "The gap of a halide in r²SCAN+rVV10 is typically 25 to 35% too narrow, by our tests."], "structure": {"cell": {"a": 7.601, "c": 19.821}, "sites": [["Tl", "3a", 0, 0, 0], ["Sc", "3a", 0, 0, 0.489], ["Ga", "3a", 0, 0, 0.2929], ["Ga", "3a", 0, 0, 0.8095], ["Br", "9b", 0.0201, 0.7309, 0.4056], ["Br", "9b", 0.0157, 0.2957, 0.5621]], "relaxed_in": "r²SCAN+rVV10", "starting_structure": "a calculated one from the Alexandria database"}, "values": {"mean_charges_e": {"Tl": 0.71, "Sc": 1.91, "Ga": 0.69, "Br": -0.67}, "mean_basin_volumes_Å3": {"Tl": 32.5, "Sc": 10.5, "Ga": 24.2, "Br": 38.8}}, "ground_state": {"method": "r²SCAN+rVV10", "program": "our DFT code", "energy_above_hull_meV_per_atom": 122, "magnetic_order": "none"}, "run_times": {"this_property": ["Our DFT code, r²SCAN+rVV10 single point with Bader charges (10 atoms, 5×5×5 k-mesh): 75 s on 4 vCPUs (Intel Xeon)."]}}